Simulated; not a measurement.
{"formula": "Rb3La3NpSe8", "space_group": "R-3m", "property": "altermagnetism and spin splitting", "method": {"name": "r²SCAN+rVV10", "program": "dft", "known_error": "Its classing of a given order agreed with a second analysis for all 137 antiferromagnets in our tests, so it is as sure as the calculated order and structure."}, "notes": ["These values belong to the calculated collinear order, which may well not be the real one, and another order would have others.", "The values leave out spin–orbit coupling.", "The remaining notes are on the crystal's structure and ground state.", "A partly filled 5f shell has several states in r²SCAN, and a calculation can end in one that is up to 0.1 eV per atom above the lowest, with another gap and another ranking of the magnetic orders.", "The moments on neptunium are the spins alone, without the orbital moment, which opposes the spin and is usually as large or larger. The real moments on neptunium, and their order, may be quite different, or they may vanish.", "r²SCAN puts the filled 5f levels of neptunium too high and the empty ones too low, so the real gap may be much wider than r²SCAN's.", "With spin–orbit coupling a gap in r²SCAN+rVV10 is usually too narrow, so it needn't be nearer the real one than the gap without.", "r²SCAN+rVV10 can choose the wrong magnetic order, or give one to a crystal that really has none."], "caution": "The crystal's structure or ground state is in some doubt; see the notes after the results.", "values": {"is_altermagnet": false, "largest_spin_moment_within_a_sphere_μB": 3.07}, "structure": {"cell": {"a": 8.748, "c": 23.907}, "sites": [["Rb", "9d", 0.5, 0, 0.5], ["La", "9e", 0.5, 0, 0], ["Np", "3a", 0, 0, 0], ["Se", "6c", 0, 0, 0.2652], ["Se", "18h", 0.158, 0.842, 0.065]], "relaxed_in": "r²SCAN+rVV10", "starting_structure": "a calculated one from the Alexandria database"}, "ground_state": {"method": "r²SCAN+rVV10", "program": "dft", "energy_above_hull_meV_per_atom": 23, "magnetic_order": "antiferromagnetic", "kind_of_order_is_decided_in_this_method": false}, "notes_on_the_results": {"notes": ["In the calculated order, spins are opposed in 2/3 of the Np–Np pairs at 8.75 Å and in 1/3 at 9.43 Å. The real crystal's pattern can be another.", "It isn't an altermagnet, since a translation takes one spin's atoms to the other's, which makes the two spins' bands the same at every k-point. None of the orders that were searched is one.", "The remaining notes are on the crystal's structure and ground state.", "The magnetic order is undecided, since the orders that were compared may have ended in different structures or states.", "The ground state's band edges weren't searched for again with spin–orbit coupling, so its gap with that may be too wide."]}}